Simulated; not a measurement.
{"title": "Selective deposition: binding and first reactions of MoCl₅ [molybdenum pentachloride] on bare Rh(111)", "notation": "A star marks what is bound to the surface.", "series": [{"series": "Selective deposition: MoCl₅ [molybdenum pentachloride] on each surface", "what_changes": "the surface"}, {"series": "Selective deposition: each precursor on bare Rh(111)", "what_changes": "the precursor"}], "method": {"slab": "The slab was cut from the bulk crystal, with 4 atomic layers. The lowest 2 are held at the bulk's places. For this record DFT relaxed all but the 32 held atoms of the slab's 64 (Rh₆₄), in a periodic cell of 10.71 by 10.71 Å at 120° (0.99 nm²) that is 25 Å high.", "dft": "Plane-wave PAW DFT, with a cutoff of 510 eV (around which the plane waves fade out), a 3×3 mesh of k-points centred on Γ, Gaussian smearing of 0.2 eV and a dipole correction. Each gas is one molecule in a box, at the same cutoff. Structures were converged on r²SCAN+rVV10's own forces, to 0.03 eV/Å unless a doubt says otherwise, by our optimiser, in which a learned potential only chooses the next point. Each energy is then a single point with a search for lower electronic states, magnetic ones included. That search keeps the slab's magnetic order. The values in optB88-vdW, rev-vdW-DF2 and RPBE are such single points on r²SCAN+rVV10's structures, and not those methods' own minima or saddles. RPBE has no dispersion term, so can put a state that dispersion binds, as it does a large adsorbed molecule, far too high.", "search_for_poses": "Poses of the whole molecule were proposed by the learned potential PET-MAD-S 1.6.0 and another learned potential, from 208 starts and by brief heating. DFT relaxed 6 of the lowest. The bound state is the lowest that stayed whole, of those and of the reactions' own starts, and a lower one may exist.", "search_for_reactions": "The sorts of reaction were chosen by rule, from the molecule's groups and the face's sites. Each was searched with the potential PET-MAD (PET-MAD-S 1.6, learned from r²SCAN without spin), with D3(BJ) added, from many docked starts at a few sites of each kind and from the lowest poses, by climbing from half-made bonds and by driving them. DFT followed the likeliest paths of the likeliest sorts, going by their tops and by how firmly their products are held. A product is its own path's, and a lower one may lie at another site. A saddle has a negative curvature in DFT, and was followed down on both sides. No barrier was searched for between the gas, the bound state and a path's own start. A lower path, or another reaction altogether, may exist.", "warnings": "The optimiser's points go through the program's interface for dynamics, which can warn of a trajectory's energy whenever the search jumps to an unrelated structure. A real change of electronic state at a given structure shows against its single point, and is then listed as a doubt.", "states": "All of these are r²SCAN+rVV10's, unless a key names another method. An atom's number is its place in the cell, and a bonded neighbour is any atom within about 1.3 times the sum of the covalent radii, which at a saddle can be a mere contact. Energies count from the surface before the step, with any arriving gas far away. An imaginary wavenumber is from DFT's curvature along a direction that the optimiser's model gave, so its size is a lower limit. Atoms' moments are Hirshfeld's. Where a molecule has no bound empty level, its LUMO is a state of its box. A d band's centre is taken from 10 eV below the Fermi level to 5 eV above. The dipole is the whole cell's, and is positive where its positive end is on top. Lists of vibrations hold the other atoms still, and so can give a smaller imaginary one. Positions are those of the molecule and the atoms that hold it, with the vacuum along +z."}, "known_errors": ["This method's transition states missed our check against measurements: r²SCAN+rVV10 put 18 of 19, mostly of small molecules on silicon and metals, lower against the gas than experiments do, and was off by 0.38 eV on average (76% of their mean size, or 3.7 decades in a rate at 250 °C), and rev-vdW-DF2 by 0.30 eV (59%). A second check judged r²SCAN+rVV10's mean errors by pass marks that we fixed beforehand. Its measurements are mostly of small molecules, and its desorptions mostly of weakly bound ones, near 200 K. The 55 free-energy barriers to desorption from metals were 22% off, mostly too high, which passes, but is no better than guessing one value for all (rev-vdW-DF2 was 30% off, mostly too low, and misses). Without Au and Ag r²SCAN+rVV10's error is 32%, which would miss. The 31 on bare oxides and graphite were 18% off, which passes (rev-vdW-DF2 was 29% off, and misses). The 20 prefactors of desorption were 1.5 decades off, mostly too high, which only just passes, but is no better than guessing one value for all. The 16 free-energy barriers to a first reaction on metals were 26% off, mostly too low, which misses (rev-vdW-DF2 was 26% off, mostly too low, and misses). The 14 free-energy barriers to a layer's decomposition on metals were 51% off, mostly too high, which misses, and is no better than guessing one value for all (rev-vdW-DF2 was 50% off, and misses). The worst was four times too high, in a perfect layer that left its fragments no free site, and 3 more layers gave no value. The 10 chances that a precursor reacts at a collision were 4.2 decades off, too high in 8, which misses, and is no better than guessing one value for all (rev-vdW-DF2 was 4.0 decades off, too high in 8, and misses). About half of those references are our estimates from the dose that saturates a face, whereas the calculation is for its best site. The 12 chances that H₂ or CH₄ reacts at a collision with a metal were 1.6 decades off, too high in 12, which passes (rev-vdW-DF2 was 1.0 decades off, too high in 10, and passes). The 43 full layers' densities were 27% off, which misses. On metals the outcome was right for 42 of 43 molecules that react on heating, and 18 of 27 that leave whole, which misses. Another 5 of its slowest cases hadn't ended. No rate was checked for a precursor of Mo, Ru or Hf, on a native oxide, or for any precursor on a layer.", "In r²SCAN+rVV10, 39 bound states moved by 0.02 eV on average (1% of the binding), and by 0.2 eV at most. The tops of 34 fastest reactions moved by 0.11 eV (11% of the barrier): four were lower by 0.1 to 0.5 eV, and three were higher, the worst by 0.8 and 1.2 eV. Once a slower reaction's top fell by 0.5 eV, which made it the fastest. Both searches share their potentials and their rules for sites, so they can miss the same path.", "Outside the rates, energies are electronic ones, extrapolated to no smearing, with no zero-point, thermal or entropy terms and no spin–orbit coupling. They hold for this slab and coverage, and the slab's size wasn't varied for this case.", "The face is one ideal slab, without steps, defects or impurities other than any that its description names, and it carries one such molecule in each cell.", "These are calculated steps on ideal slabs, and no forecast of whether or where a film grows, even where the methods agree. A rule that we built on such steps called 22 of 50 published cases of selective deposition rightly (44%), where always saying “no selectivity” gets 25."], "doubts": ["Some of these results are doubtful; see the notes after them."], "binding": {"value": {"quantity": "adsorption energy, which is negative where it binds. With its sign turned it's the barrier to desorption, if none lies in the way of adsorption", "eV": {"r²SCAN+rVV10": -5.09, "optB88-vdW": -4.23, "rev-vdW-DF2": -4.32, "RPBE": -2.07}, "agreement": "The slab's 3 methods with dispersion agree on the sign, and span 0.86 eV, or 17% of r²SCAN+rVV10's value. RPBE, without dispersion, has the same sign as r²SCAN+rVV10."}, "relaxed_poses_above_the_lowest_in_r²SCAN+rVV10_eV": "0.00, 0.00, 0.08, 0.08, 0.08, 0.08. These are the relaxations' own energies, before any search for a lower magnetic state.", "held_by": "3 bonds between its Mo and the face's Rh and 6 bonds between its Cl and the face's Rh", "shortest_distances_Å": {"its Mo to the face's Rh": 2.43, "its Cl to the face's Rh": 2.36}, "its_most_stretched_bond": "Mo–Cl, by 16%", "states": {"the surface alone": {"bonded_neighbours_Å": {"Rh52": "9 Rh at 2.66 to 2.68", "Rh56": "9 Rh at 2.66 to 2.68"}, "bader_charges_e": {"Rh52": -0.05, "Rh56": -0.05}, "moments_muB": {"cell": 0.5, "Rh52": -0.46, "Rh56": -0.46}, "work_function_eV": 5.22, "d_band_centres_from_the_fermi_level_eV": {"Rh52": -1.95, "Rh56": -1.95}, "cell's_moment_by_method_muB": {"r²SCAN+rVV10": 0.5, "rev-vdW-DF2": 0.0, "optB88-vdW": 0.0, "RPBE": 0.0}, "dipole_e_Å": 0.01}, "the free molecule": {"bonded_neighbours_Å": {"Mo65": "Cl70 2.22, Cl69 2.24, Cl66 2.24, Cl68 2.31, Cl67 2.31", "Cl68": "Mo65 2.31"}, "bader_charges_e": {"Mo65": 2.08, "Cl68": -0.46}, "moments_muB": {"molecule": 1.0, "Mo65": 0.79}, "homo_lumo_gap_eV": {"r²SCAN+rVV10": 0.49}}, "the bound molecule": {"bonded_neighbours_Å": {"Rh52": "Mo65 2.43, 9 Rh at 2.60 to 2.74", "Rh56": "Cl68 2.36, 9 Rh at 2.67 to 2.79, Mo65 2.83", "Mo65": "Cl66 2.33, Cl68 2.40, Cl69 2.40, Cl70 2.58, Cl67 2.59, Rh52 2.43, Rh51 2.83, Rh56 2.83", "Cl68": "Rh56 2.36, Mo65 2.40"}, "bader_charges_e": {"Rh52": -0.1, "Rh56": 0.04, "Mo65": 1.61, "Cl68": -0.46, "sum over the atoms from the gas": -0.73}, "moments_muB": {"cell": 3.35, "Rh52": -0.17, "Rh56": -0.18, "Mo65": 1.17, "Cl68": 0.04}, "work_function_eV": 5.76, "dipole_e_Å": -0.3}}, "vibrations": {"method": "r²SCAN+rVV10, harmonic, with imaginary wavenumbers written as negative", "moving_atoms": "Cl5Mo", "zero_point_energy_less_the_reactants_eV": 0.02, "wavenumbers_per_cm": [357, 297, 293, 232, 224, 217, 215, 192, 181, 149, 133, 132, 123, 105, 95, 68, 49, 48]}, "positions_Å": "Rh49 0.01 6.20 12.54; Rh51 2.68 1.52 12.66; Rh52 1.34 3.87 12.42; Rh53 2.70 6.24 12.53; Rh56 4.04 3.88 12.66; Rh63 -0.04 1.50 12.53; Rh64 -1.35 3.85 12.54; Mo65 2.13 3.41 14.68; Cl66 1.69 3.66 16.96; Cl67 -0.37 2.74 14.59; Cl68 4.42 4.06 14.98; Cl69 2.71 1.10 14.98; Cl70 1.46 5.91 14.59"}, "notes_on_the_binding": ["In optB88-vdW the atoms' moments differ much from r²SCAN+rVV10's in the surface alone and the bound molecule.", "In rev-vdW-DF2 the atoms' moments differ much from r²SCAN+rVV10's in the surface alone and the bound molecule.", "In RPBE the atoms' moments differ much from r²SCAN+rVV10's in the surface alone and the bound molecule."], "reactions": [{"sort": "scission of its Mo–Cl bond", "equation": "MoCl₅ → MoCl₄* + Cl*", "reacting_bonds": {"where_the_path's_search_began": "over one Rh atom", "bonds_to_break": ["Mo65–Cl67"], "pairs_that_the_search_drew_together": ["Mo65–Rh55", "Cl67–Rh55"]}, "outcome": "One saddle was found on the path. The product has a lower form, which a learned potential found and DFT relaxed, and the way to it wasn't calculated. The reaction energy is that form's.", "values": [{"quantity": "barrier, from the bound molecule to the highest saddle", "eV": {"r²SCAN+rVV10": 0.16, "optB88-vdW": 0.15, "rev-vdW-DF2": 0.15, "RPBE": 0.12}, "agreement": "The slab's 3 methods with dispersion span 0.01 eV, or 6% of r²SCAN+rVV10's value."}, {"quantity": "energy of the highest saddle, from the reactants apart", "eV": {"r²SCAN+rVV10": -4.93, "optB88-vdW": -4.08, "rev-vdW-DF2": -4.17, "RPBE": -1.95}, "agreement": "The slab's 3 methods with dispersion agree on the sign, and span 0.85 eV, or 17% of r²SCAN+rVV10's value. RPBE, without dispersion, has the same sign as r²SCAN+rVV10."}, {"quantity": "reaction energy with all the products on the surface, from the reactants apart", "eV": {"r²SCAN+rVV10": -5.43, "optB88-vdW": -4.5, "rev-vdW-DF2": -4.59, "RPBE": -2.15}, "agreement": "The slab's 3 methods with dispersion agree on the sign, and span 0.93 eV, or 17% of r²SCAN+rVV10's value. RPBE, without dispersion, has the same sign as r²SCAN+rVV10."}], "notes": ["Where two minima follow each other on the path, the saddle between them wasn't located. They can differ in conformation or in bonding.", "In the potential, 1 of the 41 paths that were found reached the product with no saddle.", "In optB88-vdW the atoms' moments differ much from r²SCAN+rVV10's in the surface before the step, intermediate 1, the saddle, the path's end and the settled product.", "In rev-vdW-DF2 the atoms' moments differ much from r²SCAN+rVV10's in the surface before the step, intermediate 1, the saddle, the path's end and the settled product.", "In RPBE the atoms' moments differ much from r²SCAN+rVV10's in the surface before the step, intermediate 1, the saddle, the path's end and the settled product."], "states": [{"state": "the path's start", "is": "a minimum", "energy_eV": -4.95, "lengths_Å": {"Mo65–Cl67": 2.49, "Mo65–Rh55": 3.68, "Cl67–Rh55": 2.35}, "other_bonds_since_the_reactants": "Rh57–Cl70, Rh58–Cl69, Rh59–Mo65, Rh59–Cl69, Rh60–Mo65, Rh60–Cl70, Rh61–Cl70, Rh63–Cl69 and 2 more formed"}, {"state": "intermediate 1", "is": "a minimum", "energy_eV": -5.09, "lengths_Å": {"Mo65–Cl67": 2.59, "Mo65–Rh55": 3.6, "Cl67–Rh55": 2.43}, "bonded_neighbours_Å": {"Rh55": "Cl67 2.43, 9 Rh at 2.62 to 2.74", "Mo65": "Cl66 2.33, Cl68 2.40, Cl70 2.40, Cl69 2.59, Cl67 2.59, Rh59 2.43, Rh64 2.83, Rh60 2.83", "Cl67": "Rh55 2.43, Rh54 2.53, Mo65 2.59"}, "bader_charges_e": {"Rh55": 0.08, "Mo65": 1.61, "Cl67": -0.46, "sum over the atoms from the gas": -0.72}, "moments_muB": {"cell": 3.36, "Rh55": -0.18, "Mo65": 1.17, "Cl67": 0.0}, "work_function_eV": 5.76, "dipole_e_Å": -0.3, "other_bonds_since_the_reactants": "Rh54–Cl67, Rh58–Cl69, Rh59–Mo65, Rh60–Mo65, Rh60–Cl70, Rh63–Cl69, Rh64–Mo65 and Rh64–Cl68 formed"}, {"state": "the saddle", "is": "a saddle", "energy_eV": -4.93, "lengths_Å": {"Mo65–Cl67": 3.23, "Mo65–Rh55": 3.63, "Cl67–Rh55": 2.41}, "imaginary_wavenumber_per_cm": 99, "bonded_neighbours_Å": {"Rh55": "Cl67 2.41, 9 Rh at 2.63 to 2.72", "Mo65": "Cl66 2.31, Cl68 2.37, Cl70 2.40, Cl69 2.58, Rh59 2.38, Rh64 2.78, Rh60 2.82", "Cl67": "Rh54 2.41, Rh55 2.41"}, "bader_charges_e": {"Rh55": 0.09, "Mo65": 1.58, "Cl67": -0.44, "sum over the atoms from the gas": -0.74}, "moments_muB": {"cell": 3.35, "Rh55": -0.17, "Mo65": 1.1, "Cl67": -0.02}, "work_function_eV": 5.64, "dipole_e_Å": -0.23, "other_bonds_since_the_reactants": "Rh54–Cl67, Rh58–Cl69, Rh59–Mo65, Rh60–Mo65, Rh60–Cl70, Rh63–Cl69, Rh64–Mo65 and Rh64–Cl68 formed"}, {"state": "the path's end", "is": "a minimum", "energy_eV": -5.28, "lengths_Å": {"Mo65–Cl67": 4.21, "Mo65–Rh55": 4.12, "Cl67–Rh55": 2.48}, "bonded_neighbours_Å": {"Rh55": "Cl67 2.48, 9 Rh at 2.66 to 2.70", "Mo65": "Cl66 2.29, Cl68 2.43, Cl69 2.43, Cl70 2.47, Rh59 2.31, Rh64 2.76, Rh63 2.86", "Cl67": "Rh50 2.38, Rh54 2.46, Rh55 2.48"}, "bader_charges_e": {"Rh55": 0.09, "Mo65": 1.56, "Cl67": -0.39, "sum over the atoms from the gas": -0.77}, "moments_muB": {"cell": 2.8, "Rh55": -0.22, "Mo65": 0.96, "Cl67": -0.03}, "work_function_eV": 5.52, "dipole_e_Å": -0.16, "other_bonds_since_the_reactants": "Rh50–Cl67, Rh54–Cl67, Rh59–Mo65, Rh60–Cl70, Rh63–Mo65, Rh63–Cl69, Rh64–Mo65 and Rh64–Cl68 formed"}, {"state": "the settled product", "bonded_neighbours_Å": {"Rh55": "Cl70 2.51, 9 Rh at 2.62 to 2.76", "Mo65": "Rh59 2.27, Rh63 2.78, Rh64 2.99, Rh58 3.28, Cl68 2.40, Cl66 2.41, Cl69 2.44, Cl70 2.49", "Cl67": "Rh49 2.40, Rh50 2.42, Rh54 2.48"}, "bader_charges_e": {"Rh55": 0.08, "Mo65": 1.47, "Cl67": -0.4}, "moments_muB": {"cell": 3.36, "Rh55": -0.22, "Mo65": 1.1, "Cl67": -0.02}, "work_function_eV": 5.18, "dipole_e_Å": 0.02}], "vibrations_at_its_top": {"method": "r²SCAN+rVV10, harmonic, with imaginary wavenumbers written as negative", "moving_atoms": "Cl5Mo", "zero_point_energy_less_the_reactants_eV": 0.0, "wavenumbers_per_cm": [369, 308, 293, 240, 229, 217, 202, 187, 154, 132, 125, 123, 112, 90, 60, 52, 43, -93]}, "positions_Å": {"the saddle": "Rh54 6.68 -0.79 12.53; Rh55 5.30 1.54 12.53; Rh58 9.39 -0.77 12.55; Rh59 8.00 1.54 12.48; Rh60 6.67 3.89 12.65; Rh63 10.76 1.54 12.52; Rh64 9.39 3.89 12.64; Mo65 8.08 2.49 14.65; Cl66 7.81 1.77 16.83; Cl67 5.77 0.25 14.51; Cl68 9.76 4.13 14.98; Cl69 9.91 0.67 14.61; Cl70 6.32 4.09 14.98", "the settled product": "Rh49 5.37 -3.12 12.51; Rh50 3.99 -0.75 12.53; Rh54 6.71 -0.79 12.49; Rh55 5.40 1.59 12.61; Rh58 9.38 -0.82 12.59; Rh63 10.76 1.54 12.62; Rh64 9.38 3.91 12.61; Mo65 8.79 1.73 14.56; Cl66 8.90 -0.64 15.00; Cl67 5.31 -1.61 14.37; Cl68 8.89 4.08 15.00; Cl69 11.19 1.72 14.96; Cl70 6.33 1.79 14.94"}}], "rates": {"about": "Rates are by transition-state theory, from each named method's energies on r²SCAN+rVV10's structures, with a value for each temperature. The spread is the range of the methods' logarithms. rev-vdW-DF2 and optB88-vdW are close kin, so their agreement shows little. Gases are ideal, with their translation, rigid rotation, symmetry number and spin. Calculated vibrations are r²SCAN+rVV10's harmonic ones, of the whole molecule and of the surface's light atoms that it engages. A small imaginary one counts as real, and any under 50 cm⁻¹ is raised to that. Every site is taken to cover 0.2 nm², to match the calculated one, to ignore its neighbours and to trap each molecule that strikes it while it's empty. Desorption follows from that by detailed balance. “At once” marks a constant over kT/h, about 10¹³ s⁻¹, where this theory fails and no spread is given. A reaction's rate is how fast an unreacted site is converted for good, if that were its only reaction. A product can fall back until its by-product leaves, or until a further step uses it up, which is assumed to take a second. Only the time that a site spends unreacted is counted, so a rate can exceed that step's. The rate includes the wait for a molecule, so it can't exceed the collisions, and methods that all reach that limit may still differ on the barrier. Tunnelling, other conformers and a weakly bound molecule's free gliding are left out, so the spread isn't the whole error. These are single steps on an ideal face, and not rates of growth.", "celsius": [150, 250, 350, 450], "gas_pressure_Pa": 10, "log10_collisions_with_a_site_per_second": [4.2, 4.1, 4.1, 4.1], "the_whole_molecule": {"vibrations": "calculated", "entropy_of_adsorption_J_per_mol_K_at_250_C_and_1_bar": -198, "desorption": {"log10_prefactor_per_second_at_250_C": 18.3, "arrhenius_activation_energy_eV_at_250_C": {"r²SCAN+rVV10": 4.99, "rev-vdW-DF2": 4.22, "optB88-vdW": 4.13}, "log10_rate_constant_per_second": {"r²SCAN+rVV10": [-41.2, -29.8, -22.1, -16.6], "rev-vdW-DF2": [-32.0, -22.4, -15.9, -11.2], "optB88-vdW": [-30.9, -21.5, -15.2, -10.6], "spread": [10.3, 8.3, 6.9, 6.0]}}, "log10_share_of_sites_taken_if_it_did_not_react": {"r²SCAN+rVV10": [0.0, 0.0, 0.0, 0.0], "rev-vdW-DF2": [0.0, 0.0, 0.0, 0.0], "optB88-vdW": [0.0, 0.0, 0.0, 0.0], "spread": [0.0, 0.0, 0.0, 0.0]}}, "reactions": [{"equation": "MoCl₅ → MoCl₄* + Cl*", "note": "By r²SCAN+rVV10 at 250 °C its product mostly falls back, so its rate rests on the assumed further step, and would be higher if that is quicker, as when its parts move apart on the metal or one of them desorbs.", "vibrations": "calculated", "over_its_transition_state_from_the_bound_molecule": {"log10_prefactor_per_second_at_250_C": 12.8, "arrhenius_activation_energy_eV_at_250_C": {"r²SCAN+rVV10": 0.16, "rev-vdW-DF2": 0.15, "optB88-vdW": 0.15}, "log10_rate_constant_per_second": {"r²SCAN+rVV10": [10.9, 11.2, 11.5, 11.7], "rev-vdW-DF2": [11.0, 11.3, 11.5, 11.7], "optB88-vdW": [11.0, 11.3, 11.5, 11.7], "spread": [0.1, 0.1, 0.0, 0.0]}}, "log10_reverse_rate_constant_per_second": {"r²SCAN+rVV10": [6.8, 7.9, 8.7, 9.3], "rev-vdW-DF2": [7.8, 8.7, 9.3, 9.8], "optB88-vdW": [7.8, 8.7, 9.4, 9.8], "spread": [1.0, 0.8, 0.7, 0.5]}, "log10_rate_of_first_reaching_its_product_per_site_per_second": {"r²SCAN+rVV10": [4.2, 4.1, 4.1, 4.1], "rev-vdW-DF2": [4.2, 4.1, 4.1, 4.1], "optB88-vdW": [4.2, 4.1, 4.1, 4.1], "spread": [0.0, 0.0, 0.0, 0.0]}, "log10_rate_per_site_per_second": {"r²SCAN+rVV10": [3.8, 3.2, 2.8, 2.4], "rev-vdW-DF2": [3.2, 2.6, 2.2, 1.9], "optB88-vdW": [3.1, 2.6, 2.2, 1.9], "spread": [0.7, 0.6, 0.6, 0.5]}}]}, "notes_on_the_results": {"doubts": ["In r²SCAN+rVV10 this slab is slightly lower with weak magnetic moments, which are probably an artefact of the functional."]}, "run_times": ["placing of the adsorbate's starts, by geometry alone: 4 s on 4 vCPUs (AMD EPYC).", "relaxations with a learned potential, and not DFT, 2 runs (70 atoms): 2 to 11 s each on one shared H100.", "anneals by molecular dynamics, and relaxations with a learned potential, and not DFT, 2 runs (70 atoms): 26 to 75 s each on one shared H100.", "search for poses with the learned potential PET-MAD-S 1.6.0 and D3 (70 atoms): 485 s on 16 vCPUs (Intel Xeon).", "r²SCAN+rVV10 relaxation, with the learned potential PET-MAD choosing the steps, 9 runs (64 to 70 atoms): 111 to 3,111 s each on 16 vCPUs (AMD EPYC, Intel Xeon).", "r²SCAN+rVV10 single point, with a search for lower electronic states, 8 runs (64 to 70 atoms): 342 to 1,577 s each on 16 vCPUs (AMD EPYC, Intel Xeon).", "r²SCAN+rVV10 relaxation of a molecule in the DFT code, with the learned potential PET-MAD choosing the steps (6 atoms): 102 s on 8 vCPUs (AMD EPYC).", "r²SCAN+rVV10 single point of a molecule in the DFT code, with a search for lower electronic states (6 atoms): 49 s on 8 vCPUs (AMD EPYC).", "search for the step's paths with the learned potential PET-MAD and D3(BJ) (70 atoms): 731 s on 16 vCPUs (AMD EPYC).", "r²SCAN+rVV10 search for saddles and their ends in the DFT code, with the learned potential PET-MAD choosing the steps (70 atoms): 6,048 s on 32 vCPUs (AMD EPYC).", "rev-vdW-DF2 single point, with a search for lower electronic states, 3 runs (64 to 70 atoms): 149 to 613 s each on 16 vCPUs (AMD EPYC, Intel Xeon).", "optB88-vdW single point, with a search for lower electronic states, 3 runs (64 to 70 atoms): 306 to 972 s each on 16 vCPUs (Intel Xeon).", "RPBE single point, with a search for lower electronic states, 3 runs (64 to 70 atoms): 156 to 217 s each on 16 vCPUs (AMD EPYC).", "rev-vdW-DF2 single point of a molecule in the DFT code, with a search for lower electronic states (6 atoms): 35 s on 8 vCPUs (AMD EPYC).", "optB88-vdW single point of a molecule in the DFT code, with a search for lower electronic states (6 atoms): 52 s on 8 vCPUs (AMD EPYC).", "RPBE single point of a molecule in the DFT code, with a search for lower electronic states (6 atoms): 34 s on 8 vCPUs (Intel Xeon).", "rev-vdW-DF2 single points on 3 structures in the DFT code, with a search for lower electronic states (70 atoms): 549 s on 16 vCPUs (AMD EPYC).", "optB88-vdW single points on 3 structures in the DFT code, with a search for lower electronic states (70 atoms): 559 s on 16 vCPUs (AMD EPYC).", "RPBE single points on 3 structures in the DFT code, with a search for lower electronic states (70 atoms): 575 s on 16 vCPUs (AMD EPYC).", "r²SCAN+rVV10 force constants by finite differences in the DFT code, 3 runs (70 atoms): 6,429 to 6,923 s each on 16 vCPUs (Intel Xeon).", "r²SCAN+rVV10 force constants by finite differences in the DFT code (6 atoms): 429 s on 8 vCPUs (AMD EPYC)."]}